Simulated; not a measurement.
{"formula": "Ba3Ge4Si2", "space_group": "C2/m", "property": "Bader charges", "method": {"name": "r²SCAN, with Bader's analysis of the density", "program": "our DFT code", "known_error": "In our tests on over 100 crystals, our DFT code's and VASP's mean charges of an element differed by 0.01 e in the median, and by about 0.3 e at most, in perchlorates, where our DFT code's match a calculation with all the electrons."}, "notes": ["Sites are numbered by element in the order of the structure's list, and are given only where an element's atoms differ by 0.05 e or more.", "A Bader charge is not an oxidation state: in a salt it's usually smaller, and in an alloy it also counts how the atoms share the space.", "Our own script averages the atoms' charges, and gives any maximum of the density on a bond between two like atoms of a non-metal or metalloid to those atoms.", "Electrons between the atoms, as in an electride, count as an atom's unless the density has a maximum there."], "values": {"mean_charges_e": {"Ba": 1.24, "Ge": -0.73, "Si": -0.41}, "charges_of_unlike_sites_e": {"Ge1": -0.89, "Ge2": -0.57}, "mean_basin_volumes_Å3": {"Ba": 28.7, "Ge": 29.3, "Si": 25.1}}, "structure": {"cell": {"a": 13.228, "b": 4.063, "c": 9.538, "beta": 98.83}, "sites": [["Ba", "2a", 0, 0, 0], ["Ba", "4i", 0.3578, 0, 0.3506], ["Ge", "4i", 0.083, 0, 0.3481], ["Ge", "4i", 0.3003, 0, 0.978], ["Si", "4i", 0.3428, 0, 0.7357]], "relaxed_in": "r²SCAN", "starting_structure": "a calculated one from the Alexandria database"}, "ground_state": {"method": "r²SCAN", "program": "our DFT code", "energy_above_hull_meV_per_atom": 52, "magnetic_order": "none"}, "run_times": {"this_property": ["Our DFT code, r²SCAN single point with Bader charges (9 atoms, 384 k-points): 14 s on 16 vCPUs (AMD EPYC)."]}}